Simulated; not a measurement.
{"formula": "RhIrSb6", "space_group": "C2/m", "property": "plasma frequency and Fermi velocity", "method": {"name": "r²SCAN+rVV10", "program": "The DFT code and BoltzTraP2 26.3.1", "known_error": "In our tests on 28 metals, its plasma frequencies missed the measured ones by 13% in the median and were mostly too high, most of all in the magnets Fe and FeSn, at 1.7 and 2.6 times the measured."}, "caution": "Some of these results are doubtful; see the notes after them.", "structure": {"cell": {"a": 13.125, "b": 9.284, "c": 9.285, "beta": 134.97}, "sites": [["Rh", "4e", 0.25, 0.25, 0], ["Ir", "4f", 0.25, 0.25, 0.5], ["Sb", "4i", 0.1604, 0, 0.5073], ["Sb", "4i", 0.1603, 0, 0.8147], ["Sb", "8j", 0.0007, 0.3462, 0.6611], ["Sb", "8j", 0.1537, 0.1604, 0.1532]], "relaxed_in": "r²SCAN+rVV10", "starting_structure": "a calculated one from the Alexandria database"}, "values": {"plasma_frequency_eV": null, "rms_fermi_velocity_1e5_m_per_s": null, "resistivity_times_mean_free_path_1e-16_ohm_m2": null}, "ground_state": {"method": "r²SCAN+rVV10", "program": "dft", "energy_above_hull_meV_per_atom": 0, "magnetic_order": "none"}, "notes_on_the_results": {"notes": ["The sums over the Fermi surface are at 300 K, without spin–orbit coupling. The plasma frequency is Drude's, unscreened. All electrons are taken to have one mean free path λ, which isn't calculated. Correlations that make electrons heavier are left out. The figures below failed a check, so they are only a guide, and aren't given as values.", "The plasma frequency is 0.20 eV at 2° from the normal to the ab plane and 0.10 across that direction, with a root mean square of 0.14. The root-mean-square velocity is 5.25 × 10⁵ m/s. On their own k-mesh, these sums have 0.001 states per eV and atom at the Fermi level.", "The resistivity times λ is 7200 × 10⁻¹⁶ Ω m² at 2° from the normal to the ab plane and 23000 across that direction, with a harmonic mean of 13000. A product of over 999 isn't given as a value, since it is only rough, and the k-mesh's noise can make it far too low.", "With under 0.02 states per eV and atom at the Fermi level the sums are unsure, since the k-meshes may miss or misjudge such small pockets of carriers. The valence and conduction bands overlap by next to nothing, if at all, so the number of carriers depends strongly on the temperature.", "These figures aren't settled: between the two densest k-meshes that were used, the lowest, the middle and the highest plasma frequency differ by 0.01, 0.01 and 0.03 eV, and their root mean square by 13%.", "A plasma frequency under 0.2 eV may be mostly the k-mesh's noise.", "These figures fail our check of the slopes at some points, where the interpolated ones are about 6% too shallow.", "The remaining notes are on the crystal's structure and ground state.", "The ground state's bands, in r²SCAN+rVV10, touch or overlap only slightly, and that functional can close a real gap."]}, "run_times": {"this_property": ["r²SCAN+rVV10 single point with band energies, 20 runs (16 atoms, 108 k-points): from 11 s (bands at 57 k-points) to 2.9 min (bands at 1,027 k-points) on 16 vCPUs, summing to 24 min.", "BoltzTraP2, band interpolation and Boltzmann transport, 5 runs (16 atoms, 4 bands): from 2 s (57 irreducible k-points) to 44 s (2,858 irreducible k-points) on 4 vCPUs (AMD EPYC), summing to 57 s.", "BoltzTraP2, band interpolation and Boltzmann transport (16 atoms, 4 bands, 8,222 irreducible k-points): 2.8 min on 32 vCPUs (Intel Xeon).", "Together these used 7.8 vCPU-hours."]}}